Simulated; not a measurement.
{"formula": "Li3Tl3CdCl8", "space_group": "R-3m", "property": "effective masses", "method": {"name": "r²SCAN+rVV10 without spin–orbit coupling or phonons, as the bare bands' conductivity masses, averaged over each edge's carriers at 300 K", "program": "The DFT code and BoltzTraP2 26.3.1", "known_error": "In our tests against HSE06 with spin–orbit coupling, r²SCAN's mean masses were 8% off for the electrons of 12 semiconductors and 13% off for the holes of nine, which were mostly too light."}, "notes": ["A carrier's mass is the harmonic mean over directions.", "The distance to the next band is the least at one k-point, among the states within 0.1 eV of the edge.", "Spin–orbit coupling on its heavy atoms can change the masses markedly.", "Coordinates of k are in the reciprocal axes of the conventional cell.", "The remaining notes are on the crystal's structure and ground state.", "Without spin–orbit coupling, the gap in r²SCAN+rVV10 of a halide of Tl or Pb is typically about 10% too narrow.", "With spin–orbit coupling a gap in r²SCAN+rVV10 is usually too narrow, so it needn't be nearer the real one than the gap without."], "values": {"electron_mass_mₑ": 0.44, "electron_masses_by_direction_mₑ": {"in the ab plane": 0.42, "along c": 0.5}, "electron_density_of_states_mass_mₑ": 0.43, "effective_density_of_conduction_states_at_300_K_per_cm3": 7.1e+18, "conduction_bottom_at": "Γ", "distance_to_the_next_conduction_band_eV": 1.13, "hole_mass_mₑ": 0.92, "hole_masses_by_direction_mₑ": {"in the ab plane": 3.0, "along c": 0.38}, "hole_density_of_states_mass_mₑ": 1.6, "effective_density_of_valence_states_at_300_K_per_cm3": 4.9e+19, "valence_top_at": "zone-boundary point k = (0, 0, 1.5)", "distance_to_the_next_valence_band_eV": 0.33}, "structure": {"cell": {"a": 7.584, "c": 22.002}, "sites": [["Li", "9d", 0.5, 0, 0.5], ["Tl", "9e", 0.5, 0, 0], ["Cd", "3b", 0, 0, 0.5], ["Cl", "6c", 0, 0, 0.2297], ["Cl", "18h", 0.1641, 0.8359, 0.102]], "relaxed_in": "r²SCAN+rVV10", "starting_structure": "a calculated one from the Alexandria database"}, "ground_state": {"method": "r²SCAN+rVV10", "program": "dft", "energy_above_hull_meV_per_atom": 52, "magnetic_order": "none"}, "run_times": {"this_property": ["r²SCAN+rVV10 single point with band energies, 6 runs (15 atoms, 25 k-points): from 6 s (bands at 28 k-points) to 24 s (bands at 320 k-points) on 16 vCPUs (Intel Xeon), summing to 89 s.", "BoltzTraP2, band interpolation and Boltzmann transport (15 atoms, 4 bands, 388 irreducible k-points): 11 s on 4 vCPUs (Intel Xeon).", "Together these used 24 vCPU-minutes."]}}